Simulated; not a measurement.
{"formula": "Sr2Zr3O8", "space_group": "C2/m", "property": "large polarons", "method": {"name": "r²SCAN, by Fröhlich's model and Feynman's solution of it, from the band masses, the Born charges and the vibrations at Γ", "program": "dft", "known_error": "In our tests on six simple semiconductors and halides, the electrons' coupling lay within 20% of the value that follows from measurements in five (listed by Devreese, arXiv:cond-mat/0004497) and was half of it in CuCl (whose measured phonon we took from memory), and holes, edges of d or f bands and compounds of Pb, Bi or Po weren't tested."}, "notes": ["Masses are in electron masses, at the polar phonons' energy from each band edge, and α is the Fröhlich coupling. The model leaves out short-range forces, which can trap a carrier whatever its α.", "Here k is in the reciprocal vectors of the cell that is given.", "The remaining notes are on the crystal's structure and ground state.", "The gap in r²SCAN is typically 20 to 30% too narrow, by our tests."], "structure": {"cell": {"a": 11.857, "b": 6.581, "c": 5.492, "beta": 110.93}, "sites": [["Sr", "4i", 0.2801, 0, 0.842], ["Zr", "2a", 0, 0, 0], ["Zr", "4h", 0, 0.2631, 0.5], ["O", "4i", 0.0966, 0, 0.4079], ["O", "4i", 0.3972, 0, 0.5465], ["O", "8j", 0.1037, 0.2163, 0.8916]], "relaxed_in": "r²SCAN", "starting_structure": "a guess, made by putting other elements into a structure that a learned potential had relaxed, and scaling its cell"}, "values": {"electron_frohlich_coupling": 3.56, "electron_polaron_binding_meV": 260, "electron_polaron_mass_m_e": 3.2, "hole_frohlich_coupling": 4.89, "hole_polaron_binding_meV": 367, "hole_polaron_mass_m_e": 12, "mean_longitudinal_polar_phonon_meV": 70}, "ground_state": {"method": "r²SCAN", "program": "dft", "energy_above_hull_meV_per_atom": 62, "magnetic_order": "none"}, "notes_on_the_results": {"notes": ["ε∞ is 3.65 and ε₀ is 15.9, and 1/ε∞ − 1/ε₀, as a mean over directions, is 0.210. The longitudinal polar modes that screen most lie between 46 and 83 meV.", "Electrons, at the zone-boundary point k = (0, 0, 0.5): the conductivity mass is 1.3, and α uses ⟨√m⟩² = 1.4. Summed over the polar modes, α is 3.56, and with a mean phonon of 69 meV the length √(ħ/2mω) is 6.2 Å. The polaron is bound by 260 meV, and its mass is 3.2. By direction and band, the masses run from about 0.76 to 3.1 or more, so one mass stands for them only roughly.", "Holes, at a point near k = (0, 0.5, 0.5): the conductivity mass is 2.9, and α uses ⟨√m⟩² = 2.7. Summed over the polar modes, α is 4.89, and with a mean phonon of 70 meV the length √(ħ/2mω) is 4.5 Å. The polaron is bound by 367 meV, and its mass is 12. With the band's anisotropy, the coupling adds to the polaron's mass, to first order, as α = 5.47 would in a round band. By direction and band, the masses run from about 1.5 to 7.2 or more, so one mass stands for them only roughly. So heavy a carrier, with so short a length, may really be a small polaron, which this model doesn't describe. Another valley at a point near k = (0, 0.64, 0), 0.06 eV further from the gap, is left out.", "Each band within 0.12 eV of an edge is calculated out to 0.4 Å⁻¹ from it, and interpolated smoothly between the calculated directions. The conductivity mass is from the carriers' mean squared speed in those bands, by Boltzmann's weights. Their kT is set to two fifths of the phonons' energy, so that a parabolic band's current would be carried at that energy.", "For the coupling and the range of masses, a band is taken as a parabola in each direction, which understates α and the polaron's mass where it flattens further out. Where it doesn't reach the phonons' energy, the parabola is fitted where it comes nearest to that, and is rough. In the coupling, a split-off band counts by its Boltzmann factor at 300 K, or is left out if it's over 0.04 eV away and flat in some direction. A polaron's mass is the conductivity mass times the factor that Feynman's whole solution gives for the ellipsoid that best fits its band."]}, "run_times": {"this_property": ["r²SCAN DFPT Γ-point phonons, permittivity and Born charges with their ground state (13 atoms, 48 k-points, further k-points of its own for the field's response): 20 s on 16 vCPUs (AMD EPYC).", "r²SCAN single point with band energies, 2 runs (13 atoms, 48 k-points): 9 s (bands at 105 k-points) and 11 s (bands at 196 k-points) on 16 vCPUs (AMD EPYC).", "r²SCAN single point with band energies, 3 runs (13 atoms, 48 k-points): from 9 s (bands at 25 k-points) to 10 s (bands at 19 k-points) on 4 vCPUs (AMD EPYC), summing to 28 s.", "Together these used 13 vCPU-minutes."]}}